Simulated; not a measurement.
{"formula": "EuAl3CmO7", "space_group": "Cmm2", "property": "band gap", "method": {"name": "HSE06, without phonons or spin–orbit coupling", "program": "our DFT code", "known_error": "In our tests on three rock-salt chalcogenides of divalent europium, HSE06's gap was 1 to 1.5 eV narrower than the measured one, and we have no test on its other compounds."}, "notes": ["The least direct gap is taken within one spin.", "With divalent europium this gap depends on the code: VASP's is usually about 0.3 eV narrower than our DFT code's.", "HSE06 with spin–orbit coupling isn't set up here for magnets.", "The remaining notes are on the crystal's structure and ground state.", "Nearly all the compounds of Cm from which the hull is built are copies of like elements' compounds, so a missing competing phase is likelier than usual.", "r²SCAN can make the volume of a compound of divalent Eu 5% too small.", "r²SCAN can choose the wrong magnetic order in a metal."], "caution": "The crystal's structure or ground state is in some doubt; see the notes after the results.", "values": {"band_gap_eV": 1.7, "gap_type": "between opposite spins", "valence_top_at": "Γ", "conduction_bottom_at": "Γ", "least_direct_gap_eV": 1.77, "least_direct_gap_at": "Γ", "band_gap_with_spin_orbit_eV": null}, "structure": {"cell": {"a": 11.064, "b": 11.08, "c": 5.17}, "sites": [["Eu", "4e", 0, 0.1604, 0], ["Al", "4c", 0.25, 0.25, 0.4928], ["Al", "4d", 0.1456, 0, 0.5288], ["Al", "4e", 0, 0.3577, 0.4509], ["Cm", "4d", 0.3383, 0, 0.9776], ["O", "2a", 0, 0, 0.6512], ["O", "2b", 0, 0.5, 0.3013], ["O", "4d", 0.1528, 0, 0.1951], ["O", "4e", 0, 0.3682, 0.7867], ["O", "8f", 0.1259, 0.2908, 0.3014], ["O", "8f", 0.2165, 0.1232, 0.6871]], "relaxed_in": "r²SCAN", "starting_structure": "a guess, made by putting other elements into another crystal's structure, with its cell estimated from like compounds, by learned potentials and a fit to DFT's volumes"}, "ground_state": {"method": "r²SCAN", "program": "our DFT code", "energy_above_hull_meV_per_atom": 2, "band_gap_eV": 0.0, "magnetic_order": "ferrimagnetic", "kind_of_order_is_decided_in_this_method": false}, "notes_on_the_results": {"notes": ["The valence top is in the spin of the positive moments, and the conduction bottom in the other.", "The structure was relaxed as a metal's, since r²SCAN leaves it no gap.", "The remaining notes are on the crystal's structure and ground state.", "r²SCAN puts europium's filled 4f states too high, which often closes a gap, and then makes its magnetic order unreliable. In that functional the crystal's electrons nearly fill whole bands, so the real one may well be a semiconductor."]}, "run_times": {"this_property": ["Our DFT code, HSE06 single point with band energies (24 atoms, 54 k-points, bands at 5 k-points, spin-polarised): 16 min on 16 vCPUs (Intel Xeon)."]}}